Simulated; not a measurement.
{"formula": "LiAg2PS4", "space_group": "I-42m", "property": "point defect", "of": {"defect": "Cd on Ag's site"}, "method": {"name": "r²SCAN supercell at one k-point, searched from several starting structures in PBEsol, corrected for its size, and set against HSE06's band edges", "program": "VASP 6.6.1, with our DFT code for the band edges and the permittivity, and pydefect 0.10.1 for the correction"}, "notes": ["Charges from +1 to −1 were calculated, in a supercell of 48 atoms whose images lie 10.4 Å apart. There, at one mean-value k-point, away from Γ, VASP relaxed twelve defect structures with PBEsol, and then, with r²SCAN, the best at each charge that the defect held. A relaxation stops, often at its first step in the second functional, once it is predicted to gain under 4 meV more in the first or 8 meV in the second, and that gain is counted. One that runs out of steps may have up to 50 meV left. The size correction (after Kumagai and Oba) uses a static permittivity of 8.2 to 8.6 by axis.", "The remaining notes are on the crystal's structure and ground state.", "r²SCAN puts Cu's and Ag's filled d levels too high, so such a compound's gap is typically 0.6 to 1.1 eV too narrow, and can close."], "caution": "Some of these results are doubtful; see the notes after them.", "structure": {"cell": {"a": 5.605, "c": 10.832}, "sites": [["Li", "2a", 0, 0, 0], ["Ag", "4d", 0, 0.5, 0.25], ["P", "2b", 0, 0, 0.5], ["S", "8i", 0.2147, 0.2147, 0.393]], "relaxed_in": "r²SCAN", "starting_structure": "a calculated one from the Open Quantum Materials Database"}, "values": {"host_band_gap_eV": 2.76, "stable_charges": null, "transition_levels": [{"charges": "+1/0", "above_valence_band_eV": null, "below_conduction_band_eV": null}, {"charges": "0/-1", "above_valence_band_eV": null, "below_conduction_band_eV": null}], "formation_energy_with_fermi_level_at_valence_band_top_eV": {"+1": -0.4, "0": null, "-1": 3.6}, "formation_energy_with_fermi_level_in_mid_gap_eV": null, "growth_for_these_energies": {"favours_the_defect": "most", "chemical_potentials_from_elements_at_0_K_eV": {"Cd": -1.54, "Ag": -0.3}, "in_equilibrium_with": ["the phases into which the crystal would decompose, in its place", "solid Li₂AgPS₄ (structure by analogy)", "solid CdS from the Materials Project", "solid Li₄P₂S₆"]}, "unpaired_electrons": {"+1": 0, "0": 1, "-1": 0}}, "ground_state": {"method": "r²SCAN", "program": "our DFT code", "energy_above_hull_meV_per_atom": 22, "magnetic_order": "none"}, "notes_on_the_results": {"notes": ["Aligned by the mean electrostatic potential, HSE06's valence-band top lies 0.50 eV below r²SCAN's, and its conduction-band bottom 0.26 eV above r²SCAN's, whose gap is 2.01 eV with the supercell's settings. Unless it is said below, a deep level stays put while those edges move, so its depth changes by that edge's shift.", "At a charge of +1, it has 4 S at 2.54 Å, where Ag had 4 S at 2.53 Å. At a charge of −1, it has 4 S at 2.37 to 2.63 Å, where Ag had 4 S at 2.53 Å, and lies 0.4 Å off the site, and one S atom has moved 1.2 Å off its site. At a charge of 0 the defect has the localised electron. 26% of its orbital is on one S, with 26% on one P and 25% in all on three more S nearby. The first S's bond to P, of 2.09 Å, lengthens by 0.40 Å, its bond to Cd, of 2.54 Å, shortens by 0.10 Å, its bond to Ag, of 2.56 Å, shortens by 0.09 Å, and its bond to Li, of 2.59 Å, shortens by 0.22 Å. The S moves 0.35 Å relative to those neighbours.", "These energies put the crystal 22 meV per atom above its competing phases of other formulas, which is within the functional's error, so it is taken as level with them, which narrows the chemical potentials' range or fixes them.", "The following capture's numbers are only for information, and aren't settled, since the energy of one of its two charges isn't. At a charge of 0 the defect can capture a hole from the valence-band top, which frees 1.97 eV. The atoms then move, by 3.8 amu^½ Å in mass-weighted distance, and give 0.94 eV to phonons, so the emission peaks at 1.03 eV. Of that relaxation, 0.10 eV is the correction for the cell's size, mostly for the ions' polarisation beyond it. The motion and its forces are only those within the cell. By the forces that set off that motion, the phonons' mean energy is 29 meV, and so the Huang–Rhys factor is 33. That makes the band 0.39 eV wide at half its height in the cold, and 0.54 eV at 300 K. The two states' parabolas cross 0.28 eV up, which is the classical barrier to capture without light. Any error in HSE06's gap passes into these energies.", "At a charge of 0 the electron is loosely trapped. In our tests such ones came out up to 1.1 eV deeper than in HSE06, so that charge's energy and levels aren't settled. That charge may be the lowest in mid-gap, so the energy there isn't settled.", "These numbers aren't settled, and are only for information. The charges that came out stable are +1, 0 and −1. With the Fermi level at the valence-band top, the formation energy came out at 1.57 eV at a charge of 0. A localised carrier's energy is from an orbital of the distorted cell without it, and moves with its band edge from r²SCAN to HSE06. Counted from the valence-band top, the runs put the level (+1/0) at 1.97 eV and the level (0/−1) at 2.03 eV. In mid-gap the formation energy came out at 0.98 eV.", "With the Fermi level less than 0.40 eV above the valence-band top its energy is below zero, so it would form until it had pushed the Fermi level back.", "Only the nearest neighbours are listed, so longer bonds may be left out. HSE06 often makes so wide a gap too narrow, by a few tenths of an eV or, in the widest, by over 2 eV, so levels may lie further from one edge or both than is given, and one just inside the true gap may be missed. The edges' error also passes into the formation energies of charged states, and of those with a shallow or localised carrier."], "on_the_method": {"known_error": "Twenty donors' levels were 0.15 eV from measured ones on average, but the seven deeper than 0.1 eV were 0.4 off and the worst 1.4; formation energies were 0.5 eV off for Schottky and Frenkel pairs, nearly all in halides, and a like calculation of neutral oxygen vacancies was 0.8 eV off."}}, "run_times": {"this_property": ["Our DFT code, r²SCAN single point (8 atoms, 75 k-points): 4 s on 4 vCPUs (AMD EPYC).", "Our DFT code, HSE06 single point with band energies (8 atoms, 75 k-points, bands at 3 k-points): 31 s on 16 vCPUs (AMD EPYC).", "Our DFT code, r²SCAN single point with band energies (8 atoms, 5×5×5 k-mesh, bands at 4 k-points): 5 s on 4 vCPUs (AMD EPYC).", "Our DFT code, r²SCAN DFPT Γ-point phonons, permittivity and Born charges with their ground state (8 atoms, 5×5×5 k-mesh, further k-points of its own for the field's response): 17 s on 16 vCPUs (AMD EPYC).", "pydefect, finite-size charge corrections, 15 runs: 2 to 3 s each on 4 vCPUs (AMD EPYC), summing to 39 s.", "Its runs, timed or not, include those on the perfect crystal, and any on an element, but not those behind its hull of competing phases."]}}